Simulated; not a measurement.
{"formula": "KYSiS4", "space_group": "P2_1", "property": "spin–orbit splittings at the band edges", "method": {"name": "r²SCAN with spin–orbit coupling", "program": "dft", "known_error": "In our tests on 11 semiconductors with no atom heavier than tellurium, r²SCAN's split-off energies were typically 5% under the measured ones (in Carrier and Wei, arXiv:cond-mat/0403409), while its gaps are usually too narrow, and its spin splittings have had only one test against measurement (Sakano et al., arXiv:1205.3005)."}, "notes": ["The bands, and so the gap, were made self-consistent with spin–orbit coupling, with no atom moved.", "Coordinates of k are in the reciprocal axes of the conventional cell.", "The remaining notes are on the crystal's structure and ground state.", "The gap in r²SCAN is typically 20 to 30% too narrow, by our tests."], "values": {"r²SCAN_gap_without_the_coupling_eV": 3.22, "r²SCAN_gap_with_the_coupling_eV": 3.22, "valence_top_at": "near k = (0.42, 0, −0.54)", "conduction_bottom_at": "near k = (0.46, 0, −0.17)", "valence_spin_splitting_meV": 2, "conduction_spin_splitting_meV": 1}, "structure": {"cell": {"a": 6.408, "b": 6.622, "c": 8.594, "beta": 107.49}, "sites": [["K", "2a", 0.232, 0, 0.4353], ["Y", "2a", 0.2702, 0.0217, 0.9499], ["Si", "2a", 0.2785, 0.4846, 0.1751], ["S", "2a", 0.0791, 0.4311, 0.9324], ["S", "2a", 0.0816, 0.4856, 0.3308], ["S", "2a", 0.4759, 0.7489, 0.2018], ["S", "2a", 0.4814, 0.7526, 0.7783]], "relaxed_in": "r²SCAN", "starting_structure": "a calculated one from the Materials Project"}, "ground_state": {"method": "r²SCAN", "program": "dft", "energy_above_hull_meV_per_atom": 0, "magnetic_order": "none"}, "notes_on_the_results": {"notes": ["Without the coupling, neither edge is a threefold level that lies clear of the other bands, so no split-off energy is given.", "Spins at the valence edge: the band's two branches lie 1.9 meV apart. The edge lies 0.100 Å⁻¹ from the zone-boundary point k = (0.5, 0, −0.5), where time reversal makes them meet, and 5.2 meV higher than the band there. That is more than the splitting, so the edge has been moved by something else, and no linear coefficient describes it.", "Spins at the conduction edge: the band's two branches lie within 1 meV of each other. The edge lies 0.146 Å⁻¹ from the zone-boundary point k = (0.5, 0, 0), where time reversal makes them meet, and 6.4 meV lower than the band there. That is more than the splitting, so the edge has been moved by something else, and no linear coefficient describes it."]}, "run_times": {"this_property": ["r²SCAN+SOC single point with band energies (14 atoms, 30 k-points, with a search for the band edges over many further k-points): 49 s on 16 vCPUs (AMD EPYC)."]}}